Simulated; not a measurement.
{"formula": "Pd5Al3", "space_group": "Pbam", "property": "relaxed structure and formation energy", "method": {"name": "r²SCAN", "program": "dft", "known_error": "On alloys and other crystals with few anions or none in our tests, it missed measured formation enthalpies by 0.05 eV per atom and volumes by 1.5% on average."}, "notes": ["A learned potential took the relaxation's first steps, and DFT finished it. No distortion of lower symmetry was looked for, except any that an order of spins or orbitals brings, so the crystal may be unstable against one.", "The hull is built from a list of measured and predicted phases of these elements, in the same method. Most of those were relaxed by a learned potential and then loosely by DFT, which in a few left the potential's cell as it was.", "In our tests the cohesive energies of 22 transition metals missed by 0.4 eV per atom on average, and a compound carries its elements' errors in proportion.", "The states at the Fermi level are averaged over about 0.1 eV.", "A label such as Pd1 counts that element's sites, in the structure's order.", "The formation energy is relative to fcc Pd (ferromagnetic in r²SCAN, unlike the real metal; the moments lower it by about 10 meV per atom) and fcc Al."], "caution": "Some of these results are doubtful; see the notes after them.", "structure": {"cell": {"a": 5.376, "b": 10.51, "c": 4.045}, "sites": [["Pd", "2a", 0, 0, 0], ["Pd", "4g", 0.096, 0.2673, 0], ["Pd", "4h", 0.187, 0.6061, 0.5], ["Al", "2c", 0, 0.5, 0], ["Al", "4h", 0.1641, 0.8581, 0.5]], "relaxed_in": "r²SCAN", "before_relaxation": {"source": "a calculated one from the Materials Project", "space_group": "Pbam", "cell": {"a": 5.378, "b": 10.519, "c": 4.044}, "sites": [["Pd", "2a", 0, 0, 0], ["Pd", "4g", 0.0946, 0.2674, 0], ["Pd", "4h", 0.1872, 0.606, 0.5], ["Al", "2c", 0, 0.5, 0], ["Al", "4h", 0.164, 0.8581, 0.5]]}}, "values": {"formation_energy_eV_per_atom": -0.853, "energy_above_hull_meV_per_atom": 0, "cohesive_energy_eV_per_atom": 4.76, "band_gap_eV": 0.0, "states_at_fermi_level_per_eV_per_atom": 0.35, "unenhanced_sommerfeld_coefficient_mJ_per_K2_per_mol_of_atoms": 0.83, "density_g_per_cm3": 8.91, "volume_Å3_per_atom": 14.28, "magnetic_order": "none", "dimensions_of_bonding": 3, "is_polar": false, "nearest_neighbours_Å": {"Pd–Al": 2.5}, "neighbours": {"Pd1": "6 Al (4 at 2.66 and 2 at 2.69 Å) and 6 Pd at 2.86 Å", "Pd2": "5 Al (1 at 2.50, 2 at 2.58 and 2 at 2.79 Å) and 7 Pd (2 at 2.71, 3 at 2.86 and 2 at 2.88 Å)", "Pd3": "6 Al at 2.52 to 2.84 Å and 7 Pd (4 at 2.86, 2 at 2.88 and 1 at 3.00 Å)", "Al1": "8 Pd (2 at 2.50, 4 at 2.52 and 2 at 2.69 Å) [cube]", "Al2": "10 Pd at 2.58 to 2.84 Å"}, "shortest_distances_of_other_pairs_Å": {"Al–Al": 3.09}, "lowest_mixture_of_other_formulas": [{"formula": "Pd2Al", "space_group": "Pnma", "share_of_atoms": 0.75, "formation_energy_eV_per_atom": -0.828, "structure_is_from": "the Materials Project"}, {"formula": "PdAl", "space_group": "P2_13", "share_of_atoms": 0.25, "formation_energy_eV_per_atom": -0.926, "structure_is_from": "the Materials Project"}], "energy_above_that_mixture_meV_per_atom": 0}, "measured": ["Measured: density 9.073 g/cm³ (X-ray)."], "notes_on_the_results": {"notes": ["Learned potentials relaxed some other structures of this formula and put them higher, and DFT didn't calculate them, so one may still be lower. The nearest is in space group Cmmm, and is estimated to lie about 20 meV per atom higher.", "The relaxed crystal is itself among the listed phases, one from the Materials Project, and the Materials Project or the COD lists a sample in its space group.", "No lower state came from starting with parallel spins."]}, "run_times": {"relaxation_and_ground_state": ["r²SCAN single point, 2 runs (16 atoms): 9 s (140 k-points, light settings) and 37 s (48 k-points, spin-polarised) on 4 vCPUs (AMD EPYC).", "r²SCAN single point, 3 runs (16 atoms): from 13 s (378 k-points) to 31 s (140 k-points, spin-polarised, light settings) on 16 vCPUs (Intel Xeon), summing to 58 s.", "r²SCAN relaxation (16 atoms, 180 k-points, 5 steps): 36 s on 16 vCPUs (Intel Xeon).", "r²SCAN single point with band energies (16 atoms, 192 k-points, bands at 183 k-points): 43 s on 16 vCPUs (Intel Xeon).", "Together these used 40 vCPU-minutes."]}}